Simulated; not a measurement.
{"material": "amorphous SiO₂/largely crystalline HfO₂ with an oxide layer of 50% Ge and 50% Lu", "family": "dipole layers between amorphous silica and largely crystalline hafnia", "design": {"dopant": "Ge", "codopant": "Lu", "share": 50}, "added_cations_1e14_per_cm2": {"Ge": 3.63, "Lu": 3.63}, "method": "Learned potentials made this structure. NEP89 quenched the two films, and PET-MAD relaxed them, and then, with every mass set to 25 u, melted the middle of the stack at 5000 K, held it at 3200 K for 4.5 ps, cooled it to 1400 K in 9 ps and then to 100 K, and relaxed it. r²SCAN at 500 eV (PAW, Γ point, dipole correction) then relaxed it for up to 12 steps, towards 0.12 eV/Å. Atoms tagged 0 stayed where the potentials put them, and those tagged 2 moved as one body. The undoped stacks' and crystalline oxides' values were calculated beforehand in the DFT code, with the same PAW files. A threshold shift is the vacuum step of a blank, which is the same stack with a layer of HfO₂, less this stack's.", "check_against_measurements": "This method missed its check: for six elements, differences between mean shifts were 0.32 V off, where 0.25 was allowed and predicting no change gives 0.44. That supports a large change's direction, and not its size. The other quantities are unchecked. No measured shift was compared for Ge. No measured shift was compared for Lu.", "limits": "There is no silicon channel, gate metal or fixed charge, and the layer was put at the interface by hand. The potentials have no explicit long-range electrostatics. PET-MAD's energies favour large dipoles more than r²SCAN's do, so it probably exaggerates differences between layers. The slab's free faces can set its gap. The melt's height is fixed by an assumed volume for each oxide, which the added thickness mostly repeats.", "note": "This is one small glass. Its step scatters from glass to glass by 0.6 to 1.2 V, depending on the layer, so only the mean of many is a prediction. A state's shares are as the DFT code divides it among the atoms, and another division would give other shares.", "zero_of_the_shifts": "The blank only adds HfO₂ to HfO₂, which should shift nothing, yet its vacuum step lies 0.26 ± 0.05 V from that of the stack with no layer, for an unknown cause. So the zero of these shifts is unsure by about that much, and those from the blank were mostly more negative than the measured ones. This layer's mean shift is negative from the blank and positive from the stack with no layer, so the calculation doesn't show which way it moves a threshold.", "threshold_shift_of_all_cells_V": {"mean": -0.124, "standard_error": 0.075, "cells": 124, "mean_from_the_stack_with_no_layer": 0.142}, "r2SCAN": {"vacuum_step_hafnia_less_silica_eV": -0.982, "slab_gap_eV": 3.174, "highest_filled_state_shares": {"O": 0.82, "Si": 0.01, "Hf": 0.0, "Ge": 0.0, "Lu": 0.17}, "lowest_empty_state_shares": {"O": 0.56, "Si": 0.02, "Hf": 0.12, "Ge": 0.27, "Lu": 0.04}, "threshold_shift_V": -0.695, "largest_force_left_eV_per_angstrom": 1.449, "dopants": {"Ge": {"effective_coordination_number": 3.99, "oxygen_bond_angstrom": 1.79, "share_of_its_oxygens_on_Si": 0.2, "share_of_its_oxygens_on_Hf": 0.53}, "Lu": {"effective_coordination_number": 4.73, "oxygen_bond_angstrom": 2.17, "share_of_its_oxygens_on_Si": 0.44, "share_of_its_oxygens_on_Hf": 0.39}}, "Si_O_Si_bridges": 43, "oxygens_on_one_Si": 10, "O_O_bonds": 0}, "structure_from_the_learned_potentials": {"cell_angstrom": [10.5, 10.5, 29.0], "elements": "O O O O Si O O Si Si Si O O Si O O O O Si Si O O O O O Si Si O Si O O O O O Si Si Si O Si Si Si Si O O O O O O Si O O O O O O O O O O Si Si Si O O Si O O Si O O O Si O O O Hf O O Hf O O O Hf O O Hf O Hf Hf O O O O Hf Hf Hf O O O Hf Hf O O O O O O O Hf Hf Hf Hf O O Hf Hf O O O O Hf O O Hf Hf O Hf O Hf O O O Hf O O O O O O Hf O O O O O Ge O Ge O Lu Lu O O Ge O O O O Lu O O O O O Ge O Lu", "tags": "0100101111100111011011101001101010000000011100100110101000010000011011102121121212222122211211122112222222111111122211111211211212121212222212111111111111111111111111", "positions_angstrom": [[6.782, 2.084, 7.382], [8.909, 8.604, 10.689], [2.41, 1.189, 8.179], [6.141, 0.869, 5.142], [7.903, 9.306, 16.458], [6.708, 7.78, 6.41], [8.055, 10.17, 12.759], [10.213, 2.079, 10.813], [10.411, 5.038, 9.671], [8.716, 8.795, 12.33], [3.32, 4.86, 12.166], [4.824, 8.987, 5.263], [7.979, 6.825, 6.828], [5.269, 3.128, 11.506], [4.772, 5.577, 10.173], [2.129, 9.367, 13.346], [10.348, 5.186, 8.064], [2.289, 0.59, 9.683], [8.396, 7.34, 9.794], [9.706, 1.882, 7.784], [1.156, 1.369, 10.562], [7.219, 4.19, 17.616], [9.252, 6.024, 10.213], [5.014, 4.557, 7.579], [4.691, 2.178, 10.246], [10.426, 5.354, 6.448], [1.465, 5.712, 5.996], [1.803, 5.45, 11.965], [2.045, 9.503, 9.298], [2.702, 5.34, 8.274], [1.304, 5.418, 10.414], [10.083, 3.88, 5.892], [10.115, 3.506, 10.073], [9.359, 0.531, 8.618], [7.016, 2.098, 5.769], [4.957, 0.007, 5.87], [5.346, 5.989, 5.32], [6.513, 0.741, 8.239], [1.21, 9.049, 7.902], [5.143, 7.518, 5.93], [9.977, 2.309, 6.238], [6.886, 7.112, 10.364], [1.032, 7.407, 14.901], [1.749, 6.97, 12.436], [9.336, 6.486, 5.953], [7.905, 10.429, 8.257], [3.644, 0.954, 10.517], [2.366, 6.455, 7.147], [0.948, 1.643, 5.903], [7.551, 2.394, 15.074], [5.989, 1.362, 9.661], [7.331, 5.355, 7.018], [8.664, 7.996, 16.025], [8.602, 1.874, 5.429], [3.914, 3.316, 9.396], [1.222, 7.476, 7.692], [6.362, 3.542, 5.369], [3.753, 7.246, 6.793], [2.174, 0.802, 6.583], [6.378, 7.108, 11.933], [5.979, 4.816, 6.298], [10.334, 9.829, 8.177], [5.356, 10.391, 7.468], [4.13, 4.898, 8.895], [1.809, 9.721, 6.555], [0.699, 7.419, 18.019], [4.82, 4.744, 11.612], [3.577, 0.885, 5.762], [9.21, 1.0, 10.145], [5.965, 5.563, 12.402], [1.144, 8.12, 13.443], [8.545, 7.534, 8.148], [7.686, 5.633, 22.032], [0.896, 4.759, 18.28], [2.434, 6.752, 22.328], [2.428, 4.276, 20.219], [2.52, 9.674, 19.93], [9.436, 1.5, 22.329], [2.465, 4.742, 15.964], [7.683, 8.159, 21.839], [8.857, 0.101, 16.393], [4.184, 4.168, 23.428], [4.176, 2.912, 21.845], [5.934, 8.125, 23.791], [2.433, 1.503, 22.33], [4.617, 7.332, 17.874], [5.936, 6.751, 22.323], [4.183, 9.417, 23.426], [2.436, 5.318, 23.858], [7.316, 1.757, 17.948], [0.833, 10.246, 18.112], [0.681, 8.158, 21.842], [7.747, 8.285, 19.766], [2.616, 0.654, 18.456], [4.098, 3.399, 19.846], [5.937, 5.316, 23.852], [0.682, 2.909, 21.847], [2.484, 7.189, 20.163], [5.856, 0.422, 18.737], [5.935, 1.501, 22.328], [9.435, 2.873, 23.8], [2.432, 8.125, 23.798], [5.934, 0.065, 23.855], [2.435, 0.067, 23.856], [4.184, 0.386, 22.036], [7.684, 2.909, 21.844], [5.983, 4.324, 19.911], [9.756, 5.974, 18.351], [7.675, 3.111, 19.694], [0.684, 3.372, 19.77], [4.123, 8.345, 19.735], [7.433, 9.533, 18.085], [5.105, 2.997, 15.959], [0.684, 9.414, 23.427], [7.685, 9.413, 23.425], [9.435, 0.064, 23.856], [5.863, 6.962, 20.125], [6.327, 9.225, 15.859], [5.937, 9.482, 20.094], [9.507, 0.567, 18.254], [9.563, 7.094, 20.182], [7.685, 0.384, 22.038], [0.643, 3.65, 16.508], [5.994, 5.748, 18.387], [9.433, 8.122, 23.794], [0.805, 8.534, 19.712], [2.382, 2.374, 16.966], [7.686, 4.167, 23.425], [4.206, 9.885, 18.116], [9.433, 5.316, 23.854], [9.282, 4.392, 19.684], [0.685, 4.165, 23.431], [2.22, 1.806, 20.041], [5.933, 2.876, 23.796], [5.229, 0.594, 13.551], [0.685, 0.382, 22.037], [0.686, 5.631, 22.038], [2.433, 2.876, 23.801], [9.436, 6.75, 22.325], [4.176, 8.161, 21.842], [9.263, 1.757, 20.098], [4.183, 5.635, 22.037], [9.426, 9.546, 19.68], [3.841, 8.021, 15.372], [6.806, 2.86, 16.513], [10.481, 2.36, 17.955], [9.968, 3.653, 13.417], [9.682, 5.223, 16.422], [2.169, 6.882, 16.424], [8.242, 6.202, 15.051], [0.899, 4.439, 12.812], [8.682, 4.745, 13.621], [5.31, 7.807, 16.246], [6.234, 6.313, 16.109], [7.719, 7.51, 12.858], [7.784, 6.754, 18.392], [4.23, 4.583, 18.051], [4.175, 9.359, 13.523], [6.125, 1.713, 20.265], [10.125, 8.483, 13.011], [5.178, 8.081, 12.254], [0.032, 2.876, 14.857], [9.618, 2.293, 12.315], [3.646, 3.598, 16.699], [4.365, 1.884, 18.489], [7.011, 1.372, 13.276]]}, "structure_after_r2SCAN": {"cell_angstrom": [10.5, 10.5, 29.0], "elements": "O O O O Si O O Si Si Si O O Si O O O O Si Si O O O O O Si Si O Si O O O O O Si Si Si O Si Si Si Si O O O O O O Si O O O O O O O O O O Si Si Si O O Si O O Si O O O Si O O O Hf O O Hf O O O Hf O O Hf O Hf Hf O O O O Hf Hf Hf O O O Hf Hf O O O O O O O Hf Hf Hf Hf O O Hf Hf O O O O Hf O O Hf Hf O Hf O Hf O O O Hf O O O O O O Hf O O O O O Ge O Ge O Lu Lu O O Ge O O O O Lu O O O O O Ge O Lu", "tags": "0100101111100111011011101001101010000000011100100110101000010000011011102121121212222122211211122112222222111111122211111211211212121212222212111111111111111111111111", "positions_angstrom": [[6.782, 2.084, 7.382], [9.281, 8.416, 10.558], [2.41, 1.189, 8.179], [6.141, 0.869, 5.142], [8.83, 10.071, 15.939], [6.708, 7.78, 6.41], [8.794, 10.134, 12.546], [10.276, 2.061, 10.836], [10.43, 4.962, 9.657], [9.072, 8.65, 12.149], [3.283, 4.767, 12.147], [4.824, 8.987, 5.263], [7.979, 6.825, 6.828], [5.309, 3.259, 11.443], [4.713, 5.648, 10.157], [2.029, 9.597, 12.658], [10.348, 5.186, 8.064], [2.322, 0.581, 9.684], [8.499, 7.239, 9.738], [9.706, 1.882, 7.784], [1.209, 1.341, 10.598], [8.019, 5.259, 16.785], [9.196, 5.854, 10.198], [5.014, 4.557, 7.579], [4.742, 2.216, 10.286], [10.426, 5.354, 6.448], [1.465, 5.712, 5.996], [1.812, 5.474, 11.976], [2.074, 9.498, 9.287], [2.702, 5.34, 8.274], [1.289, 5.363, 10.437], [10.083, 3.88, 5.892], [10.184, 3.427, 10.013], [9.359, 0.531, 8.618], [7.016, 2.098, 5.769], [4.957, 0.007, 5.87], [5.346, 5.989, 5.32], [6.513, 0.741, 8.239], [1.21, 9.049, 7.902], [5.143, 7.518, 5.93], [9.977, 2.309, 6.238], [6.971, 7.152, 10.233], [1.921, 7.925, 14.785], [1.988, 7.028, 12.271], [9.336, 6.486, 5.953], [7.905, 10.429, 8.257], [3.687, 0.938, 10.558], [2.366, 6.455, 7.147], [0.948, 1.643, 5.903], [8.294, 2.667, 14.577], [5.995, 1.37, 9.653], [7.331, 5.355, 7.018], [9.616, 8.667, 15.88], [8.602, 1.874, 5.429], [3.922, 3.303, 9.388], [1.222, 7.476, 7.692], [6.362, 3.542, 5.369], [3.753, 7.246, 6.793], [2.174, 0.802, 6.583], [6.395, 7.232, 11.766], [5.979, 4.816, 6.298], [10.334, 9.829, 8.177], [5.356, 10.391, 7.468], [4.13, 4.898, 8.895], [1.809, 9.721, 6.555], [1.611, 8.639, 17.364], [4.802, 4.824, 11.601], [3.577, 0.885, 5.762], [9.246, 1.002, 10.16], [5.9, 5.762, 12.347], [1.462, 8.22, 13.257], [8.545, 7.534, 8.148], [8.597, 6.932, 21.294], [1.94, 6.08, 17.354], [3.345, 8.051, 21.59], [3.438, 5.622, 19.411], [3.417, 10.945, 19.253], [10.347, 2.8, 21.592], [3.431, 5.62, 15.12], [8.594, 9.458, 21.102], [9.807, 0.817, 15.887], [5.095, 5.468, 22.69], [5.087, 4.211, 21.107], [6.845, 9.424, 23.053], [3.344, 2.802, 21.592], [5.373, 8.501, 17.144], [6.847, 8.05, 21.585], [5.094, 10.717, 22.688], [3.348, 6.617, 23.12], [8.385, 2.856, 17.267], [1.771, 11.443, 17.439], [1.592, 9.458, 21.104], [8.596, 9.389, 19.058], [3.553, 1.881, 17.756], [5.05, 4.565, 19.091], [6.848, 6.616, 23.114], [1.593, 4.208, 21.109], [3.376, 8.458, 19.419], [6.808, 1.609, 18.058], [6.846, 2.8, 21.59], [10.346, 4.173, 23.062], [3.343, 9.424, 23.06], [6.845, 1.364, 23.117], [3.346, 1.366, 23.118], [5.095, 1.685, 21.298], [8.595, 4.208, 21.106], [6.877, 5.539, 19.15], [10.597, 7.261, 17.415], [8.641, 4.357, 18.944], [1.69, 4.761, 19.046], [5.015, 9.622, 19.02], [7.936, 10.318, 17.315], [6.068, 3.971, 15.116], [1.595, 10.713, 22.689], [8.596, 10.712, 22.687], [10.346, 1.363, 23.119], [6.686, 8.248, 19.391], [7.454, 10.077, 14.923], [6.817, 10.788, 19.479], [10.485, 1.843, 17.473], [10.467, 8.388, 19.431], [8.596, 1.683, 21.3], [1.586, 4.714, 15.765], [6.792, 6.918, 17.658], [10.344, 9.421, 23.056], [1.665, 9.798, 18.966], [3.342, 3.312, 16.133], [8.597, 5.466, 22.687], [5.136, 11.098, 17.41], [10.344, 6.615, 23.116], [10.275, 5.636, 18.837], [1.596, 5.465, 22.693], [3.262, 3.128, 19.328], [6.844, 4.176, 23.058], [5.517, 0.834, 13.011], [1.596, 1.682, 21.299], [1.597, 6.93, 21.3], [3.344, 4.175, 23.064], [10.347, 8.049, 21.587], [5.087, 9.46, 21.104], [10.15, 2.996, 19.376], [5.094, 6.934, 21.299], [10.169, 10.802, 18.761], [4.57, 9.007, 14.722], [7.746, 3.888, 15.711], [11.674, 3.595, 17.426], [9.938, 3.668, 13.652], [10.472, 6.014, 15.791], [3.277, 7.59, 16.289], [8.961, 6.916, 14.599], [0.759, 4.792, 12.999], [8.718, 4.881, 13.965], [6.107, 8.965, 15.477], [7.0, 7.442, 15.508], [7.796, 7.638, 12.624], [8.611, 7.651, 17.931], [5.06, 5.7, 17.191], [4.187, 9.831, 12.713], [7.012, 3.011, 19.52], [10.241, 7.959, 13.139], [5.282, 8.335, 11.872], [0.47, 3.177, 14.967], [9.739, 2.401, 12.35], [4.612, 4.526, 15.896], [5.344, 3.088, 17.684], [7.531, 1.111, 13.24]]}, "run_times": ["melt and quench of 2 cells with the learned potential PET-MAD, 64 runs (166 atoms): 2,081 to 5,269 s each on 4 vCPUs (AMD EPYC, Intel Xeon).", "r²SCAN relaxation, 128 runs (166 atoms): 111 to 739 s each on 16 vCPUs (AMD EPYC, Intel Xeon).", "HSE06 single point, 4 runs (166 atoms): 415 to 2,049 s each on 16 vCPUs (AMD EPYC, Intel Xeon)."]}